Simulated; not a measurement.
{"formula": "SrSn2Se4", "space_group": "Fdd2", "property": "relaxed structure and ground state", "method": {"name": "r²SCAN+rVV10", "program": "dft", "spin_orbit_shift_from": {"band gap": "r²SCAN+rVV10+SOC", "formation energy": "r²SCAN+rVV10+SOC"}, "in_general": "The crystal is relaxed with density functional theory in a plane-wave PAW code, using r²SCAN+rVV10, with spin. That is r²SCAN, a meta-GGA functional, with the nonlocal rVV10 term for dispersion forces. DFT starts from a learned potential's guess (PET-MAD or PET-OMat) where that lies near the starting structure, and from the starting structure too where the guess goes far. A few collinear magnetic orders are tried wherever a moment survives, and the relaxation keeps the starting symmetry unless such an order lowers it. All this is at 0 K, for perfectly ordered crystals, without zero-point energy, spin–orbit coupling or a Hubbard U."}, "values": {"volume_Å3_per_atom": 29.96, "density_g_per_cm3": 5.08, "formation_energy_eV_per_atom": -0.962, "cohesive_energy_eV_per_atom": 3.77, "band_gap_eV": 1.5, "least_direct_gap_eV": 1.53, "formation_energy_with_spin_orbit_eV_per_atom": -0.958, "band_gap_with_spin_orbit_eV": 1.48, "magnetic_order": "none"}, "structure": {"cell": {"a": 21.085, "b": 21.079, "c": 15.098}, "sites": [["Sr", "8a", 0, 0, 0], ["Sr", "8a", 0, 0, 0.4777], ["Sr", "16b", 0.0031, 0.2465, 0.9911], ["Sn", "16b", 0.0575, 0.1259, 0.1938], ["Sn", "16b", 0.0856, 0.3764, 0.2714], ["Sn", "16b", 0.1064, 0.3744, 0.7759], ["Sn", "16b", 0.1126, 0.1247, 0.7525], ["Se", "16b", 0.0376, 0.3744, 0.5915], ["Se", "16b", 0.0249, 0.1221, 0.8676], ["Se", "16b", 0.0147, 0.1274, 0.3503], ["Se", "16b", 0.0299, 0.3763, 0.0771], ["Se", "16b", 0.1099, 0.2228, 0.6539], ["Se", "16b", 0.1101, 0.028, 0.6511], ["Se", "16b", 0.1191, 0.2224, 0.1422], ["Se", "16b", 0.1191, 0.0288, 0.1432]], "relaxed_in": "r²SCAN+rVV10", "starting_structure": "a measured one from the Crystallography Open Database", "before_relaxation": {"space_group": "Fdd2", "cell": {"a": 21.892, "b": 21.893, "c": 13.547}, "sites": [["Sr", "8a", 0, 0, 0], ["Sr", "8a", 0, 0, 0.4948], ["Sr", "16b", 0.0018, 0.2473, 0.9958], ["Sn", "16b", 0.0683, 0.1254, 0.2067], ["Sn", "16b", 0.0741, 0.3748, 0.2785], ["Sn", "16b", 0.1127, 0.3761, 0.7489], ["Sn", "16b", 0.114, 0.1246, 0.7488], ["Se", "16b", 0.0317, 0.3755, 0.6107], ["Se", "16b", 0.0337, 0.1231, 0.8794], ["Se", "16b", 0.0359, 0.127, 0.3844], ["Se", "16b", 0.0369, 0.3743, 0.0979], ["Se", "16b", 0.1205, 0.2153, 0.6332], ["Se", "16b", 0.121, 0.0355, 0.6299], ["Se", "16b", 0.1222, 0.2156, 0.1301], ["Se", "16b", 0.1227, 0.034, 0.1329]]}}, "measured": ["The calculation began from the structure of COD 4000406 (Assoud et al., Chemistry of Materials, 2004, doi:10.1021/cm0499242)."], "notes_on_the_results": {"notes": ["Relaxed SrSn₂Se₄: space group Fdd2, 56 atoms in the primitive cell, 29.96 Å³ per atom, 5.08 g/cm³", "Neighbours: Sr1 and Sr3 have 8 Se at 3.08 to 3.48 Å [SrSe₈ triangular dodecahedron]. Sr2 has 8 Se at 3.07 to 3.55 Å. Sn1 and Sn4 have 4 Se at 2.53 to 2.55 Å [SnSe₄ tetrahedron, angles 103 to 118°]. Sn2 and Sn3 have 4 Se at 2.75 to 3.16 Å [SnSe₄, with angles of 86 to 135°; more Se from 3.69 Å]. Se1, Se4, Se7 and Se8 have 2 Sn (1 at 2.53 to 2.54 and 1 at 2.89 to 3.16 Å) and 2 Sr at 3.07 to 3.38 Å. Se2 and Se3 have 2 Sn at 2.53 to 2.79 Å (87 to 105° apart) and 2 Sr at 3.25 to 3.42 Å. Se5 and Se6 have 2 Sn (1 at 2.55 and 1 at 2.86 to 2.92 Å) and 2 Sr at 3.21 to 3.55 Å. The shortest Sn–Sn distance is 3.44 Å and Sr–Sn 3.92 Å.", "DFT ends in this structure both from the starting structure and from a learned potential's guess.", "Formation energy: −0.962 eV per atom, from fcc Sr (space group Fm-3m, ferromagnetic in r²SCAN+rVV10, unlike the real metal; the moments lower it by about 8 meV per atom), grey Sn (space group Fd-3m) and trigonal Se (space group P3_121).", "Magnetism: no moments survive from a start with parallel spins.", "Band gap (r²SCAN+rVV10): 1.50 eV, indirect, from a point near k = (0.28, 0, 0.32) to a point near k = (0, 0, 0.39). At their nearest, the two edges' k-points lie 0.09 Å⁻¹ apart. The least direct gap is 1.53 eV, at a point near k = (0, 0, 0.33). Here k is in the reciprocal axes of the conventional cell.", "Band gap in r²SCAN+rVV10, with spin–orbit coupling: 1.48 eV, against 1.50 eV without it. With it the least direct gap is 1.51 eV.", "In r²SCAN+rVV10 the coupling raises the formation energy by 0.004 eV per atom, to −0.958."]}, "run_times": {"this_calculation": ["The learned potential PET-MAD, first guess at the structure, which DFT may not use (56 atoms): 29 s on 4 vCPUs (AMD EPYC).", "r²SCAN+rVV10 single point, 4 runs (56 atoms): from 16 s (4 k-points) to 3.0 min (2×2×2 k-mesh, spin-polarised) on 16 vCPUs, summing to 4.9 min.", "r²SCAN+rVV10 relaxation, 3 runs (56 atoms, 2×2×2 k-mesh): from 31 s (2 steps) to 1.7 min (10 steps) on 16 vCPUs (AMD EPYC), summing to 3.3 min.", "r²SCAN+rVV10 single point with band energies, 3 runs (56 atoms, 2×2×2 k-mesh): from 2.0 min (bands at 14 k-points) to 9.1 min (bands at 45 k-points) on 16 vCPUs (Intel Xeon), summing to 18 min.", "r²SCAN+rVV10+SOC single point with band energies (56 atoms, 4 k-points, bands at 10 k-points): 6.4 min on 16 vCPUs (AMD EPYC).", "Together these used 8.6 vCPU-hours."]}}